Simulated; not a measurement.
{"formula": "ZnSnSb2", "space_group": "I-42d", "property": "dielectric response", "method": {"name": "r²SCAN perturbation theory for the field, and r²SCAN+rVV10 finite displacements for the vibrations, at 0 K", "program": "dft", "known_error": "In our tests against measurements, in r²SCAN, electronic permittivities were typically 5% off (81 crystals)."}, "notes": ["The remaining notes are on the crystal's structure and ground state.", "With spin–orbit coupling a gap in r²SCAN+rVV10 is usually too narrow, so it needn't be nearer the real one than the gap without."], "caution": "Some of these results are doubtful; see the notes after them.", "structure": {"cell": {"a": 6.28, "c": 12.601}, "sites": [["Zn", "4a", 0, 0, 0], ["Sn", "4b", 0, 0, 0.5], ["Sb", "8d", 0.2233, 0.25, 0.125]], "relaxed_in": "r²SCAN+rVV10", "starting_structure": "a calculated one from the Materials Project"}, "values": {"static_permittivity": null, "electronic_permittivity": null, "ionic_permittivity": null, "refractive_index": null, "principal_refractive_indices": null, "birefringence": null, "reflectance_below_the_gap": null, "electronic_polarisability_Å3_per_formula_unit": null, "static_permittivity_tensor": null, "electronic_permittivity_tensor": null, "born_charges_e": null, "infrared_active_frequencies_cm-1": null, "permittivity_that_each_adds": null, "other_optical_frequencies_cm-1": null, "highest_polar_longitudinal_frequency_cm-1": null}, "ground_state": {"method": "r²SCAN+rVV10", "program": "dft", "energy_above_hull_meV_per_atom": 0, "magnetic_order": "none"}, "notes_on_the_results": {"notes": ["The numbers that follow are only as calculated, and are too unsure to count as results. In r²SCAN+rVV10 the least direct gap is only 0.25 eV, which is too small for us to rely on the response to a field.", "Electronic permittivity ε∞, with the ions held: 17.42 in the plane of a and b and 17.17 along c, with a mean of 17.34. Well below the gap and above the vibrations, the mean gives a refractive index of 4.164, and the birefringence is 0.029, with the lower index for a field along c.", "Born charges in e, as means over directions: Zn +1.62, Sn +1.66, Sb −1.64 (principal values −2.15, −1.45 and −1.32).", "Static permittivity, with the ions free and the cell held: 18.5 in the plane of a and b and 18.4 along c, with a mean of 18.5. Of the 1.17 that the ions add to the mean permittivity, 0.67 comes from the vibration at 196 cm⁻¹ (kinetic energy 42% Sb, 42% Zn and 16% Sn) and 0.31 from that at 205 cm⁻¹ (57% Zn and 42% Sb). The polar vibrations' mean frequency, weighted by what each adds and taken over inverse squares, is 196 cm⁻¹. That leaves out those under 152 cm⁻¹, which together add only 0.04.", "Optical vibrations at Γ, without the longitudinal shift, in cm⁻¹: 46* (×2), 66*, 69* (×2), 69, 134, 134, 150, 152* (×2), 170, 182* (×2), 183*, 188* (×2), 192, 196* (×2), 205*. Those marked * are infrared-active. The lowest optical vibration's kinetic energy is 52% Sb, 28% Sn and 20% Zn, and the highest one's 57% Zn and 42% Sb. With the field that a long polar wave brings, the highest frequency in any direction is 211 cm⁻¹.", "Spin–orbit coupling closes the gap in r²SCAN+rVV10, so these values, which leave it out, may be far off.", "The remaining notes are on the crystal's structure and ground state.", "In r²SCAN+rVV10, a gap as narrow as this crystal's is often half the real one, or less."]}, "run_times": {"this_property": ["r²SCAN+rVV10 finite-difference Γ-point phonons with their ground state (8 atoms, 147 k-points): 2.4 min on 16 vCPUs (AMD EPYC).", "r²SCAN DFPT permittivity and Born charges with their ground state (8 atoms, 147 k-points, 3,072-point k-mesh for the field's response in a reduced basis): 29 min on 32 vCPUs (AMD EPYC).", "Together these used 16 vCPU-hours."]}}